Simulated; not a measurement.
{"formula": "CdZnTe2", "space_group": "P-4m2", "property": "point defect", "of": {"defect": "Cd on Zn's site"}, "method": {"name": "HSE06 supercell at one k-point, with the atoms held where r²SCAN+rVV10 left them after a search in PBEsol, and corrected for its size", "program": "VASP 6.6.1, with our DFT code for the band gap and the permittivities, and pydefect 0.10.1 for the correction", "known_error": "This sort of defect wasn't checked systematically, but donors' levels deeper than 0.1 eV were 0.3 eV from measured ones on average, and anion vacancies' 0.5 eV."}, "notes": ["Charges from +2 to −2 were calculated, in a supercell of 48 atoms whose images lie 11.8 Å apart. There, at one mean-value k-point, away from Γ, VASP relaxed twelve defect structures with PBEsol, and then, with r²SCAN+rVV10, the best at each charge that the defect held. A relaxation stops, often at its first step in the second functional, once it is predicted to gain under 4 meV more in the first or 8 meV in the second, and that gain is counted. One that runs out of steps may have up to 50 meV left. The size correction (after Kumagai and Oba) uses a static permittivity of 10.4 to 10.6 by axis.", "An electron that might trap itself beside it wasn't sought. Only the nearest neighbours are listed, so longer bonds may be left out.", "The remaining notes are on the crystal's structure and ground state.", "The gap in r²SCAN+rVV10 is typically 20 to 30% too narrow, by our tests.", "With spin–orbit coupling a gap in r²SCAN+rVV10 is usually too narrow, so it needn't be nearer the real one than the gap without."], "values": {"host_band_gap_eV": 1.82, "stable_charges": [0], "transition_levels": []}, "structure": {"cell": {"a": 4.436, "c": 6.346}, "sites": [["Cd", "1a", 0, 0, 0], ["Zn", "1c", 0.5, 0.5, 0.5], ["Te", "2g", 0, 0.5, 0.2705]], "relaxed_in": "r²SCAN+rVV10", "starting_structure": "an ordered model of a disordered alloy, made by putting other elements into a structure from the Materials Project or the Crystallography Open Database and relaxing it with the learned potential PET-OMat"}, "ground_state": {"method": "r²SCAN+rVV10", "program": "our DFT code", "energy_above_hull_meV_per_atom": 12, "magnetic_order": "none"}, "notes_on_the_results": {"notes": ["VASP then ran HSE06 on one of the defect's structures and on the perfect cell, with the atoms held. Those are the states that were stable in r²SCAN or might become so, and the hybrid hasn't tested any other charge. The valence-band top is the perfect cell's highest level, moved by r²SCAN's step from its k-point to the true top, and the gap of 1.8 eV is HSE06's by our DFT code. These values leave out spin–orbit coupling, which narrows the ground state's gap by 0.27 eV.", "The defect is neutral at every Fermi level, with no level found in the gap. No positive state was found to be stable in the gap. No negative state was found to be stable in the gap.", "Counting from the valence-band top, the study from r²SCAN+rVV10's energies, in the same gap, has no level in the gap.", "At a charge of 0, it has 4 Te at 2.80 Å, where Zn had 4 Te at 2.65 Å.", "The remaining notes are on the crystal's structure and ground state.", "Another structure of this formula, one from the Materials Project in space group I-42d, lies 8 meV per atom below the crystal."]}, "run_times": {"this_property": ["Our DFT code, r²SCAN single point, 2 runs (4 atoms): 5 s (72 k-points) and 7 s (294 k-points) on 4 vCPUs (AMD EPYC).", "Our DFT code, r²SCAN single point with band energies, 3 runs (4 atoms): from 4 s (72 k-points, bands at 13 k-points) to 10 s (72 k-points, bands at 66 k-points) on 4 vCPUs (AMD EPYC), summing to 18 s.", "Our DFT code, HSE06 single point with band energies (4 atoms, 108 k-points, bands at 2 k-points): 22 s on 16 vCPUs (Intel Xeon).", "Our DFT code, r²SCAN DFPT Γ-point phonons, permittivity and Born charges with their ground state (4 atoms, 245 k-points, 700-point k-mesh for the density and further k-points of its own for the field's response): 1.8 min on 4 vCPUs (Intel Xeon Platinum 8375C).", "pydefect, finite-size charge corrections, 12 runs: 1 to 2 s each on 4 vCPUs, summing to 19 s.", "Its runs, timed or not, include those on the perfect crystal, and the semilocal search for the defect's structures."]}}